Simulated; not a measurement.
{"material": "amorphous Ge₂₃Si₆Se₇₁", "nominal_atomic_percent": {"Ge": 23.0, "Se": 71.0, "Si": 6.0}, "how_its_cells_were_made": "A learned potential (a NEP) cooled 6 melts of about 100 atoms (starting temperature 1200 K) at 0.7 K/ps, under 0.3 GPa, and another, PET-MAD, annealed them. VASP, in r²SCAN+rVV10 without spin, then relaxed each glass's atoms and volume at 0 K. The melts were cooled under a load, which was chosen to bring six trial glasses near their measured densities. So fast a quench leaves more disorder than a real glass has, and the composition may really crystallise or unmix.", "cell": "Number 3 of 6. One cell's values scatter about the glass's.", "atoms_in_the_cell": {"Ge": 23, "Se": 71, "Si": 6}, "structure": {"method": "A learned potential's quench, last relaxed in r²SCAN+rVV10 by our DFT code.", "cubic_cell_side_angstrom": 14.609, "positions_angstrom": {"Ge": [[4.54, 3.82, 13.63], [6.95, 13.71, 3.65], [12.49, 7.17, 13.45], [5.74, 8.61, 12.58], [7.36, 11.76, 11.82], [10.97, 3.99, 13.27], [0.54, 7.77, 9.13], [13.19, 13.85, 1.64], [5.38, 14.07, 11.4], [10.72, 9.89, 6.88], [2.91, 1.33, 11.44], [12.59, 1.25, 14.07], [9.88, 12.28, 9.26], [10.87, 0.93, 8.21], [10.73, 6.96, 7.64], [5.38, 7.19, 5.68], [5.63, 10.58, 4.46], [14.14, 5.87, 6.36], [12.69, 10.34, 0.88], [10.91, 5.81, 1.83], [0.23, 0.1, 5.14], [12.71, 12.66, 7.09], [7.61, 4.99, 7.32]], "Se": [[5.75, 12.11, 10.1], [0.4, 10.88, 0.4], [3.38, 8.64, 12.77], [4.96, 1.47, 10.22], [6.83, 2.58, 2.78], [13.89, 0.61, 10.63], [5.89, 8.6, 10.21], [13.7, 5.65, 4.03], [11.53, 8.83, 8.87], [13.51, 2.05, 5.02], [2.72, 6.87, 9.46], [7.6, 2.66, 7.78], [1.44, 0.85, 9.65], [5.36, 14.02, 5.33], [0.07, 13.13, 3.36], [9.24, 7.44, 1.46], [6.25, 2.14, 13.82], [10.71, 6.1, 12.26], [5.24, 9.06, 2.65], [9.14, 14.53, 9.5], [12.58, 2.12, 9.42], [9.82, 2.69, 6.98], [7.78, 11.47, 3.81], [11.38, 5.16, 4.11], [13.67, 6.23, 10.21], [1.27, 4.32, 6.88], [10.16, 8.01, 5.58], [12.0, 1.29, 1.78], [5.06, 3.25, 4.27], [8.91, 11.38, 7.31], [3.42, 14.0, 12.73], [8.21, 4.99, 5.01], [13.15, 9.07, 2.81], [5.38, 5.71, 7.52], [9.9, 9.42, 2.43], [3.25, 6.66, 4.81], [9.45, 10.94, 11.17], [8.91, 6.14, 8.92], [12.24, 12.21, 9.37], [0.34, 13.4, 7.11], [0.5, 9.92, 10.16], [11.26, 14.3, 6.23], [12.26, 5.11, 7.58], [5.55, 5.22, 12.0], [12.43, 10.89, 5.59], [8.31, 1.11, 3.88], [11.69, 9.4, 13.55], [13.25, 3.36, 13.29], [14.56, 6.69, 12.38], [6.41, 13.65, 1.32], [14.3, 14.24, 14.15], [1.92, 7.63, 1.51], [13.06, 6.14, 0.88], [2.34, 1.18, 5.32], [2.4, 3.24, 12.76], [5.6, 9.41, 6.53], [1.88, 10.08, 4.02], [4.43, 4.94, 1.11], [6.83, 6.64, 13.37], [6.79, 10.41, 13.69], [9.88, 3.92, 0.79], [3.96, 12.32, 4.47], [2.68, 10.57, 9.55], [10.95, 0.42, 12.56], [1.49, 4.04, 3.03], [0.12, 8.08, 6.82], [3.42, 1.23, 1.6], [11.42, 12.27, 1.36], [7.04, 6.81, 4.01], [7.41, 13.99, 12.62], [9.72, 2.38, 12.04]], "Si": [[0.98, 2.99, 5.04], [3.15, 8.33, 3.29], [5.61, 1.12, 1.13], [3.57, 3.31, 2.51], [3.61, 8.69, 10.49], [0.68, 9.46, 2.15]]}}, "density": {"method": "The volume that VASP's r²SCAN+rVV10 gave after the learned potential's quench.", "known_error": "It was about 4% under the measured density in 32 chalcogenide glasses and films.", "g_per_cm3": 3.97}, "thermal_conductivity": {"method": "Calculated by the harmonic theory of Allen and Feldman, in r²SCAN+rVV10 without spin, by our plane-wave PAW DFT code. That relaxed the cell's atoms again at its volume, to 0.003 eV/Å, and found its force constants by perturbation theory, at 300 eV and Γ. They were interpolated to 4×4×4 wavevectors, with the long-ranged forces of the Born charges. A mode's diffusivity sums its couplings to the others by the heat flux, and we gave that sum's delta function a Gaussian's standard deviation of 0.42 meV, which is four spacings of the lower half of the modes. The modes have Bose–Einstein statistics, and the structure is frozen at every temperature. Anharmonicity, the long free paths of sound waves, any electrons' heat and a film's interfaces are left out.", "known_error": "It usually reads low, and it failed its check on changes. For about 35 chalcogenide glasses and films at room temperature, it gave a median of about 0.75 of the measured value, and 0.6 to 1.15 for eight in ten. Most bulk selenides read about 0.7, as did Ge₂Sb₂Te₅, the best-measured film, while one laboratory's films and two Te-rich glasses mostly read high. It followed the changes among bulk Ge–Ga–Se glasses, but among like tellurides it did worse than assuming none. Other temperatures are unchecked, and many such glasses soften or crystallise below 600 K.", "at_300_k_w_per_m_k": 0.142, "along_x_y_and_z_at_300_k_w_per_m_k": [0.123, 0.19, 0.112], "by_temperature_w_per_m_k": {"100 K": 0.125, "150 K": 0.134, "200 K": 0.138, "250 K": 0.14, "300 K": 0.142, "400 K": 0.143, "500 K": 0.144, "600 K": 0.144}}, "dielectric_response": {"method": "Perturbation theory in r²SCAN+rVV10 by our DFT code, on one shifted k-point, with the ions' part from the harmonic modes at Γ. One soft mode can dominate that part in a cell.", "known_error": "These weren't checked against measurements, and defect levels in a quenched cell's gap can inflate them. In 99 chalcogenide cells the electronic constant was a median 6% above that of a method in VASP, and the static one 9%. In this cell, the program warned that the k-points may be too few for this response.", "electronic_dielectric_constant": 5.99, "static_dielectric_constant": 8.29, "mean_born_charges_e": {"Ge": 2.32, "Se": -0.94, "Si": 2.2}}, "run_times": ["r²SCAN+rVV10 relaxation, perturbation theory with a field and Allen–Feldman sums in our DFT code (100 atoms): 1,242 s on 16 vCPUs (AMD EPYC)."]}